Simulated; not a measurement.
{"formula": "FrBi2F7", "space_group": "Cmmm", "property": "Bader charges", "method": {"name": "r²SCAN, with Bader's analysis of the density", "program": "our DFT code", "known_error": "In our tests on over 100 crystals, our DFT code's and VASP's mean charges of an element differed by 0.01 e in the median, and by about 0.3 e at most, in perchlorates, where our DFT code's match a calculation with all the electrons."}, "notes": ["A Bader charge is not an oxidation state: in a salt it's usually smaller, and in an alloy it also counts how the atoms share the space.", "Our own script averages the atoms' charges, and gives any maximum of the density on a bond between two like atoms of a non-metal or metalloid to those atoms.", "The values leave out spin–orbit coupling.", "The remaining notes are on the crystal's structure and ground state.", "Nearly all the compounds of Fr from which the hull is built are copies of like elements' compounds, so a missing competing phase is likelier than usual.", "Without spin–orbit coupling, the gap in r²SCAN of a compound of Pb, Bi or Po can be far wider than the real one, as it is in PbTe and Bi₂Te₃.", "With spin–orbit coupling a gap in r²SCAN is usually too narrow, so it needn't be nearer the real one than the gap without."], "caution": "The crystal's structure or ground state is in some doubt; see the notes after the results.", "values": {"mean_charges_e": {"Fr": 0.95, "Bi": 2.28, "F": -0.79}, "mean_basin_volumes_Å3": {"Fr": 41.1, "Bi": 16.9, "F": 17.0}}, "structure": {"cell": {"a": 7.283, "b": 11.992, "c": 4.559}, "sites": [["Fr", "2a", 0, 0, 0], ["Bi", "4j", 0, 0.3075, 0.5], ["F", "2c", 0.5, 0, 0.5], ["F", "4i", 0, 0.292, 0], ["F", "8q", 0.1868, 0.1487, 0.5]], "relaxed_in": "r²SCAN", "starting_structure": "a guess, made by putting other elements into another crystal's structure, with its cell estimated from like compounds, by learned potentials and a fit to DFT's volumes"}, "ground_state": {"method": "r²SCAN", "program": "our DFT code", "energy_above_hull_meV_per_atom": 12, "magnetic_order": "none"}, "notes_on_the_results": {"notes": ["The basins leave out 3% of the cell, where the density is under 0.001 electrons per bohr³.", "The remaining notes are on the crystal's structure and ground state.", "The crystal lies 12 meV per atom above another structure of this formula, one built by analogy with a form of CsSb₂F₇, in space group C2/c."]}, "run_times": {"this_property": ["Our DFT code, r²SCAN single point with Bader charges (10 atoms, 192 k-points): 37 s on 4 vCPUs (Intel Xeon)."]}}